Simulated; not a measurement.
{"formula": "YNpAs2", "space_group": "P4/mmm", "property": "Mössbauer parameters", "of": {"nucleus": "237Np"}, "method": {"name": "r²SCAN", "program": "dft", "known_error": "In our tests its isomer shifts missed 6 measured ones by 6 mm/s on average, of a range of 92."}, "notes": ["The parameters are for atoms at rest. They are calculated with harder PAW data than usual. Velocities are for the γ ray of 59.54 keV. The coupling is eQVzz, for the ground level's tabulated quadrupole moment Q of +3886 mb (Stone, IAEA, INDC(NDS)-0833, 2021).", "The isomer shift is against NpAl₂, from the density at the nucleus by a straight line that is fitted to the measured shifts of 6 sites. So few sites, of which only one is in a metal, make the known error itself unsure. The one of Np(VI) was missed by 16 mm/s when it was left out of the fit. We haven't compared this nucleus's calculated couplings with measured ones.", "Spin–orbit coupling is left out, which can move the gradients at and beside Np. In our tests it moved some heavy elements' by next to nothing, and Bi's in Bi₂Se₃ by over half.", "The gradients are those of the magnetic state, whose order, uneven filling of the orbitals or slight distortion can give a site a gradient or an asymmetry that the structure's symmetry forbids.", "The remaining notes are on the crystal's structure and ground state.", "A partly filled 5f shell has several states in r²SCAN, and a calculation can end in one that is up to 0.1 eV per atom above the lowest, with another gap and another ranking of the magnetic orders. In our tests, r²SCAN's volumes for metals with moments on uranium, plutonium or americium ran from 6% too small to 15% too large.", "The ground state's moments on neptunium are the spins alone, without the orbital moments that spin–orbit coupling brings. The real moments on neptunium, and their order, may be quite different, and in many such metals they vanish.", "DFT can miss strong correlation in the 5f bands of neptunium, so the real states at the Fermi level may be quite different.", "r²SCAN can give a metal moments that are too large, or that the real one lacks, and can choose the wrong order."], "caution": "The crystal's structure or ground state is in some doubt; see the notes after the results.", "structure": {"cell": {"a": 4.167, "c": 5.888}, "sites": [["Y", "1a", 0, 0, 0], ["Np", "1d", 0.5, 0.5, 0.5], ["As", "1b", 0, 0, 0.5], ["As", "1c", 0.5, 0.5, 0]], "relaxed_in": "r²SCAN", "starting_structure": "a calculated one, made by putting other elements into a structure from the Materials Project or the Crystallography Open Database and relaxing it with the learned potential PET-OMat"}, "values": {"sites": {"Np": {"isomer_shift_mm_per_s": 16, "quadrupole_coupling_mm_per_s": null}}}, "ground_state": {"method": "r²SCAN", "program": "dft", "energy_above_hull_meV_per_atom": 15, "magnetic_order": "antiferromagnetic"}, "notes_on_the_results": {"notes": ["At Np the calculation gives a quadrupole coupling eQVzz of +1.90 mm/s, from Vzz = +0.97 at right angles to c and η = 0.63, with Vzz in 10²¹ V/m².", "No quadrupole coupling is given as a value, since the f shell may be partly filled, and this calculation can't be relied on for which of its orbitals are filled.", "No hyperfine field is given, since at Np it usually comes mostly from the 5f electrons' orbital moment, which needs spin–orbit coupling.", "The remaining notes are on the crystal's structure and ground state.", "In its magnetic order, a distortion strains the crystal by up to 0.5%, which is averaged out in the structure that is given.", "Spin–orbit coupling takes the ground state's density of states at the Fermi level from 0.17 to 0.34 per eV per atom."]}, "run_times": {"this_property": ["r²SCAN single point with electric field gradients, 2 runs (8 atoms, spin-polarised, 800 eV cutoff): 61 s (960 k-points) and 89 s (2,000 k-points) on 16 vCPUs (AMD EPYC)."]}}